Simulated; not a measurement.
{"formula": "RbKMgH4", "space_group": "Cmcm", "property": "spin–orbit splittings at the band edges", "method": {"name": "r²SCAN with spin–orbit coupling", "program": "dft", "known_error": "In our tests on 11 semiconductors with no atom heavier than tellurium, r²SCAN's split-off energies were typically 5% under the measured ones (in Carrier and Wei, arXiv:cond-mat/0403409), while its gaps are usually too narrow, and its spin splittings have had only one test against measurement (Sakano et al., arXiv:1205.3005)."}, "notes": ["The bands, and so the gap, were made self-consistent with spin–orbit coupling, with no atom moved.", "The crystal has an inversion, which with time reversal keeps every level twofold, so no band's spins are split.", "Coordinates of k are in the reciprocal axes of the conventional cell.", "The remaining notes are on the crystal's structure and ground state.", "The gap in r²SCAN is typically 20 to 30% too narrow, by our tests."], "structure": {"cell": {"a": 5.771, "b": 13.868, "c": 5.768}, "sites": [["Rb", "4c", 0, 0.1015, 0.25], ["K", "4c", 0, 0.3893, 0.25], ["Mg", "4c", 0, 0.7496, 0.25], ["H", "4c", 0, 0.6044, 0.25], ["H", "4c", 0, 0.8917, 0.25], ["H", "8d", 0.25, 0.25, 0]], "relaxed_in": "r²SCAN", "starting_structure": "a calculated one from the Alexandria database"}, "values": {"r²SCAN_gap_without_the_coupling_eV": 3.89, "r²SCAN_gap_with_the_coupling_eV": 3.89, "valence_top_at": "near k = (0.53, 0, 0.46)", "conduction_bottom_at": "near k = (0.54, 0, 0)", "valence_spin_splitting_meV": 0, "valence_spin_splitting_coefficient_α_eV_Å": 0, "conduction_spin_splitting_meV": 0, "conduction_spin_splitting_coefficient_α_eV_Å": 0}, "ground_state": {"method": "r²SCAN", "program": "dft", "energy_above_hull_meV_per_atom": 3, "magnetic_order": "none"}, "notes_on_the_results": {"notes": ["Without the coupling, neither edge is a threefold level that lies clear of the other bands, so no split-off energy is given."]}, "run_times": {"this_property": ["r²SCAN+SOC single point with band energies (14 atoms, 36 k-points, with a search for the band edges over many further k-points): 7 s on 16 vCPUs (AMD EPYC)."]}}